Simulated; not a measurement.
{"material": "amorphous Ta₀.₉Sc₀.₁O₂.₄ on Ga₂AsP", "family": "amorphous insulators on silicon, germanium and other cubic channels", "design": {"channel": "Ga2AsP", "host": "Ta", "guest": "Sc", "share": 0.1, "nitrogen": 0}, "what": "one cell of amorphous Ta₀.₉Sc₀.₁O₂.₄", "formula": "Sc3Ta27O72", "method": "Quenched from the melt with the learned potential PET-MAD, which also gave the vibrations, and relaxed with its cell in r²SCAN (our DFT code). The gap with vibrations is from one snapshot, so its difference from the gap at rest is noisy. A gap is at Γ. It passes over one filled level for every 20 anions, and up to as many empty ones that are spread over fewer than ten atoms. The optical permittivity is from r²SCAN in VASP.", "check_against_measurements": {"summary": "This method failed its check, against internal photoemission from one group on 12 channels and photoemission from seven groups on silicon. Between channels, a change in the insulator's conduction edge over the channel's valence edge was 0.68 eV off (root mean square), where 0.5 was allowed and predicting no change gives 0.70. A change of insulator was 0.69 eV off for electrons, against 0.64, and 0.87 for holes, against 0.92. Without silica, both were about twice as far off as predicting no change. Against internal photoemission, the conduction edges of insulators other than silica lay 0.5 eV too low on silicon, on average, and 0.5 eV too high on germanium. Barriers for holes were 0.7 eV too high on average, and Al₂O₃'s and HfO₂'s on silicon 0.9 to 2.3 eV too high. Nine of the alloy channels weren't compared, SiGe among them. The channel's gap, which the barrier for electrons subtracts, is unchecked, as are the density, the permittivity and the bonds.", "properties": {}}, "caveats": ["By our own rule, a cell is partly crystallised if its cations' strongest Bragg peak is over half a perfect crystal's. Glassy ones have 0.15 to 0.4 of it, and some lie between.", "The hybrid's gaps of these glasses can miss those of real films by about 2 eV either way. Silica's is 9.9 eV against a measured 8.9 (Afanas'ev and Stesmans, 2000)."], "quench_ps": 13.8, "partly_crystallised": false, "density_g_cm3": 6.786, "optical_permittivity_zz": 3.956, "gap_ev": {"r2scan": 3.952, "hse06": 4.996, "dielectric_dependent_pbe0": 5.787, "dielectric_dependent_pbe0_with_vibrations": 5.662}, "cations": {"Sc": {"anions_around": 6.0, "median_bond_angstrom": 2.136}, "Ta": {"anions_around": 5.667, "median_bond_angstrom": 1.956}}, "largest_force_left_ev_angstrom": 0.034, "structure_from_learned_potential": {"lattice_angstrom": [[11.473, 0.0, 0.0], [0.0, 11.473, 0.0], [0.0, 0.0, 11.473]], "sites_fractional": [["Sc", 0.118, 0.4663, 0.3111], ["Ta", 0.8768, 0.8276, 0.1032], ["O", 0.3723, 0.3761, 0.0385], ["O", 0.8813, 0.2729, 0.5347], ["Ta", 0.2571, 0.7201, 0.0115], ["O", 0.7539, 0.8154, 0.5143], ["O", 0.8352, 0.2151, 0.9289], ["Ta", 0.5803, 0.8872, 0.9971], ["O", 0.6143, 0.5642, 0.7832], ["O", 0.1765, 0.0523, 0.8741], ["Sc", 0.3829, 0.2303, 0.1645], ["O", 0.2241, 0.2529, 0.2301], ["O", 0.5493, 0.9524, 0.5735], ["O", 0.5758, 0.7128, 0.4228], ["Ta", 0.6114, 0.5439, 0.3902], ["Ta", 0.9387, 0.3164, 0.0153], ["O", 0.5679, 0.2733, 0.9272], ["O", 0.8622, 0.6821, 0.7912], ["O", 0.0154, 0.3758, 0.1711], ["O", 0.7993, 0.3772, 0.0838], ["Ta", 0.4492, 0.7761, 0.2804], ["O", 0.1911, 0.877, 0.0335], ["O", 0.6475, 0.0371, 0.9763], ["O", 0.7246, 0.2815, 0.7355], ["O", 0.4917, 0.6118, 0.2555], ["O", 0.8991, 0.1824, 0.2741], ["O", 0.3698, 0.1662, 0.9882], ["O", 0.7687, 0.6067, 0.4129], ["Ta", 0.7432, 0.5285, 0.1084], ["O", 0.4518, 0.3751, 0.2461], ["Ta", 0.1873, 0.1311, 0.7233], ["Ta", 0.0658, 0.2207, 0.2252], ["O", 0.035, 0.8154, 0.1931], ["Ta", 0.7282, 0.2942, 0.5759], ["Ta", 0.8617, 0.7557, 0.6314], ["O", 0.0418, 0.1951, 0.0575], ["O", 0.0024, 0.5861, 0.3188], ["O", 0.948, 0.617, 0.5947], ["O", 0.2857, 0.5866, 0.6686], ["Ta", 0.1128, 0.5941, 0.6199], ["Ta", 0.6997, 0.6631, 0.8656], ["O", 0.4355, 0.1272, 0.4882], ["O", 0.401, 0.4685, 0.8337], ["O", 0.1295, 0.6192, 0.0102], ["Ta", 0.2906, 0.0224, 0.9878], ["O", 0.9655, 0.7647, 0.9781], ["O", 0.3895, 0.6283, 0.043], ["O", 0.4717, 0.262, 0.7176], ["O", 0.2036, 0.5437, 0.4667], ["O", 0.2069, 0.2212, 0.5743], ["Ta", 0.4008, 0.3155, 0.8695], ["O", 0.6172, 0.0798, 0.7543], ["Ta", 0.8859, 0.6931, 0.3437], ["Ta", 0.056, 0.2824, 0.5586], ["O", 0.2505, 0.5212, 0.2165], ["O", 0.0686, 0.0461, 0.2369], ["Ta", 0.3937, 0.4949, 0.1553], ["O", 0.7175, 0.0396, 0.3487], ["O", 0.1547, 0.9974, 0.6184], ["Ta", 0.8724, 0.0255, 0.3003], ["O", 0.3538, 0.0594, 0.7174], ["O", 0.6419, 0.1704, 0.5222], ["O", 0.5097, 0.1412, 0.2516], ["O", 0.6661, 0.4285, 0.5021], ["O", 0.0696, 0.3068, 0.3894], ["O", 0.0846, 0.6212, 0.7808], ["O", 0.5463, 0.8362, 0.1465], ["Ta", 0.0797, 0.8974, 0.5184], ["O", 0.9596, 0.779, 0.4584], ["Ta", 0.3497, 0.6147, 0.5161], ["O", 0.6709, 0.4815, 0.2513], ["O", 0.9596, 0.8752, 0.6586], ["O", 0.1767, 0.8982, 0.3797], ["O", 0.8734, 0.9873, 0.1243], ["O", 0.4699, 0.7023, 0.6276], ["O", 0.4905, 0.9206, 0.35], ["O", 0.2573, 0.2643, 0.8072], ["O", 0.4604, 0.509, 0.4676], ["O", 0.6225, 0.5812, 0.0199], ["O", 0.0324, 0.1887, 0.7007], ["Ta", 0.4861, 0.114, 0.6486], ["Ta", 0.6808, 0.1753, 0.874], ["Sc", 0.4288, 0.6336, 0.7942], ["O", 0.9982, 0.4369, 0.9248], ["O", 0.3086, 0.7929, 0.194], ["O", 0.2794, 0.0359, 0.1534], ["O", 0.1496, 0.7497, 0.5708], ["O", 0.8254, 0.5714, 0.9573], ["O", 0.4216, 0.9295, 0.9578], ["O", 0.0732, 0.4272, 0.6202], ["Ta", 0.1656, 0.9121, 0.2158], ["Ta", 0.9897, 0.6125, 0.9109], ["O", 0.8286, 0.8409, 0.2735], ["O", 0.3497, 0.7401, 0.4133], ["Ta", 0.5526, 0.0698, 0.3841], ["O", 0.835, 0.656, 0.1696], ["Ta", 0.5983, 0.802, 0.5714], ["O", 0.6952, 0.7694, 0.7093], ["O", 0.9636, 0.0005, 0.4366], ["O", 0.5565, 0.7633, 0.8846], ["O", 0.7389, 0.8098, 0.0004], ["O", 0.2983, 0.7349, 0.861]]}, "structure_after_r2scan": {"lattice_angstrom": [[11.467, -0.244, -0.205], [-0.244, 11.571, -0.002], [-0.205, -0.002, 11.392]], "sites_fractional": [["Sc", 0.1093, 0.4698, 0.3139], ["Ta", 0.8795, 0.8275, 0.1027], ["O", 0.3698, 0.3727, 0.0387], ["O", 0.8806, 0.2859, 0.5356], ["Ta", 0.2579, 0.7255, 0.0116], ["O", 0.7548, 0.8232, 0.5143], ["O", 0.8349, 0.2142, 0.9346], ["Ta", 0.5821, 0.8841, 0.9946], ["O", 0.6111, 0.5652, 0.7738], ["O", 0.1769, 0.0533, 0.8744], ["Sc", 0.3884, 0.2309, 0.1677], ["O", 0.2312, 0.2494, 0.2311], ["O", 0.5521, 0.9535, 0.5723], ["O", 0.5719, 0.7138, 0.4209], ["Ta", 0.6013, 0.5406, 0.3872], ["Ta", 0.9375, 0.3237, 0.0223], ["O", 0.5749, 0.2779, 0.9315], ["O", 0.8595, 0.6747, 0.7851], ["O", 0.0166, 0.3753, 0.1763], ["O", 0.7975, 0.3809, 0.0841], ["Ta", 0.4534, 0.7745, 0.2785], ["O", 0.1919, 0.8798, 0.031], ["O", 0.6459, 0.0369, 0.9773], ["O", 0.7251, 0.2846, 0.7375], ["O", 0.4912, 0.6101, 0.252], ["O", 0.9073, 0.1745, 0.2746], ["O", 0.3809, 0.1644, 0.9888], ["O", 0.758, 0.6104, 0.4237], ["Ta", 0.7366, 0.5277, 0.1042], ["O", 0.4571, 0.3822, 0.2498], ["Ta", 0.1869, 0.1294, 0.7219], ["Ta", 0.072, 0.2167, 0.225], ["O", 0.0381, 0.8184, 0.1894], ["Ta", 0.7284, 0.3003, 0.5772], ["Ta", 0.8629, 0.7534, 0.6274], ["O", 0.0414, 0.202, 0.0581], ["O", 0.9867, 0.5803, 0.3204], ["O", 0.9468, 0.6139, 0.5921], ["O", 0.2842, 0.5863, 0.6707], ["Ta", 0.1096, 0.5937, 0.6228], ["Ta", 0.6969, 0.6644, 0.8604], ["O", 0.4344, 0.1199, 0.4877], ["O", 0.4077, 0.4678, 0.836], ["O", 0.1253, 0.6271, 0.0145], ["Ta", 0.2972, 0.0209, 0.9845], ["O", 0.9616, 0.7675, 0.9746], ["O", 0.3818, 0.6261, 0.0461], ["O", 0.473, 0.2607, 0.7169], ["O", 0.1935, 0.546, 0.4676], ["O", 0.209, 0.2261, 0.5794], ["Ta", 0.4076, 0.3161, 0.8708], ["O", 0.6163, 0.0796, 0.7549], ["Ta", 0.8767, 0.6872, 0.3444], ["Ta", 0.0573, 0.2831, 0.5588], ["O", 0.2463, 0.5124, 0.2201], ["O", 0.0793, 0.046, 0.2339], ["Ta", 0.3861, 0.4932, 0.155], ["O", 0.7195, 0.0358, 0.3542], ["O", 0.1612, 0.9962, 0.6156], ["Ta", 0.8704, 0.0196, 0.3033], ["O", 0.3543, 0.0568, 0.7244], ["O", 0.6444, 0.1717, 0.5223], ["O", 0.5171, 0.1473, 0.2587], ["O", 0.6551, 0.4245, 0.498], ["O", 0.0749, 0.3063, 0.3903], ["O", 0.0826, 0.6241, 0.7831], ["O", 0.5514, 0.8308, 0.145], ["Ta", 0.0869, 0.8917, 0.5148], ["O", 0.9585, 0.7758, 0.4578], ["Ta", 0.3456, 0.617, 0.5154], ["O", 0.6717, 0.4867, 0.2511], ["O", 0.968, 0.8683, 0.6592], ["O", 0.1836, 0.8975, 0.3794], ["O", 0.873, 0.9852, 0.1264], ["O", 0.4676, 0.7066, 0.6259], ["O", 0.492, 0.9202, 0.3468], ["O", 0.2618, 0.2616, 0.8091], ["O", 0.4501, 0.513, 0.4659], ["O", 0.6156, 0.5772, 0.0133], ["O", 0.0317, 0.1787, 0.6928], ["Ta", 0.483, 0.1132, 0.6512], ["Ta", 0.68, 0.178, 0.8769], ["Sc", 0.4226, 0.635, 0.7934], ["O", 0.9904, 0.4432, 0.9275], ["O", 0.311, 0.795, 0.1895], ["O", 0.2889, 0.0378, 0.1516], ["O", 0.1543, 0.748, 0.5703], ["O", 0.82, 0.5758, 0.9575], ["O", 0.4213, 0.9228, 0.9598], ["O", 0.0775, 0.425, 0.6273], ["Ta", 0.172, 0.9158, 0.2141], ["Ta", 0.9845, 0.6171, 0.9098], ["O", 0.8327, 0.8393, 0.2749], ["O", 0.3472, 0.7343, 0.4041], ["Ta", 0.5562, 0.0699, 0.3896], ["O", 0.8278, 0.6609, 0.1686], ["Ta", 0.5997, 0.8056, 0.5696], ["O", 0.6985, 0.7725, 0.7084], ["O", 0.9716, 0.9955, 0.4354], ["O", 0.5537, 0.7612, 0.8785], ["O", 0.7386, 0.8111, 0.9965], ["O", 0.2962, 0.7343, 0.8599]]}, "run_times": ["r²SCAN and HSE06 on the channel's crystal in our DFT code (8 atoms): 49 s on 16 vCPUs (AMD EPYC).", "melt, quench and vibrations of the glass with PET-MAD, 6 runs (102 atoms): 1,667 to 2,326 s each on 4 vCPUs (AMD EPYC).", "r²SCAN relaxation of the glass in our DFT code, 6 runs (102 atoms): 134 to 610 s each on 16 vCPUs (AMD EPYC, Intel Xeon).", "levels of the glass in our DFT code, once with HSE06 and twice with dielectric-dependent PBE0, 6 runs (102 atoms): 219 to 523 s each on 16 vCPUs (AMD EPYC, Intel Xeon).", "melt and quench of the insulator on the channel with PET-MAD, 10 runs (222 atoms): 832 to 2,370 s each on 16 vCPUs (AMD EPYC).", "r²SCAN relaxation of the stack in our DFT code, 10 runs (222 atoms): 191 to 592 s each on 16 vCPUs (AMD EPYC, Intel Xeon)."]}